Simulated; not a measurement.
{"reaction": "Hf(MeCp)(OiPr)3 → Hf(MeCp)H(OiPr)2 + Me2CO", "what": "β-Hydride elimination from OiPr in triisopropoxo(methylcyclopentadienyl)hafnium, in the gas", "ligands": {"MeCp": "methylcyclopentadienyl", "OiPr": "isopropoxo"}, "about": "Each species is calculated as one uncharged molecule in vacuum, in its lowest form found, whatever its form in a real solid, liquid or vapour. Molecules are chosen to fill series, and some have never been made.", "series": ["β-Hydride elimination from OiPr in M(MeCp)(OiPr)3, in the gas", "β-Hydride elimination from X in Hf(MeCp)X3, in the gas", "β-Hydride elimination from OiPr in Hf(OiPr)3Z, in the gas"], "method": {"program": "The DFT code, in Gaussian basis sets, with all electrons and scalar relativity (X2C).", "structures": "Shapes, conformers and spins were searched with the learned potential OrbMol-v2. The lowest few of each spin were then relaxed in PBE0-D3(BJ), which also gave the harmonic vibrations. That used x2c-TZVPPall on C and H, and the energies' basis on other atoms.", "energies": "Single points on those structures, each with a search for lower electronic states, in x2c-TZVPPall (quadruple zeta from K on) with added diffuse functions, and with no counterpoise correction. Open shells are unrestricted, and so is a singlet where that lowers it. Each species has the spin that is lowest in ωB97M-V, which is the main method. ωB97M(2) is a double hybrid.", "thermal_terms": "An ideal gas at 1 bar, of rigid rotors with PBE0-D3(BJ)'s unscaled harmonic vibrations. The entropy of modes under about 100 cm⁻¹ is damped by Grimme's formula. Only one conformer counts, so entropies and free energies of floppy molecules are rough. All the methods share these terms, and the spin–orbit shift.", "charges_and_bond_orders": "Intrinsic charges and spin populations come from the DFT code's own form of intrinsic atomic orbitals, and bond orders are Wiberg–Mayer indices in similar orbitals.", "spin_orbit_coupling": "Its shift is that of self-consistent two-component PBE0, in a triple-zeta basis with spin–orbit core potentials on heavy atoms. A light degenerate radical has its first-order lowering instead, and a free F, Cl or Br atom has its hydride's shift plus that lowering (an atom's from the DFT code's built-in PBE atom)."}, "check_against_measurements": "This kind of step is unchecked, as the check had no such case. On 16 measured enthalpies of reductive elimination (of H2, CH4, SiH4 or a halogen, mostly from groups 13 and 14), ωB97M-V is off by a mean of 11 kJ/mol (3.7%), and passes the marks that were set beforehand.", "check_of_the_search": "Of 139 random reactions that were searched again, with 2.5 times the effort and other random starts, 0 of 263 species and 2 of 32 saddles came out over 4 kJ/mol lower. The largest fall in a barrier was 41 kJ/mol (13%). The reaction enthalpies moved by a mean of 0.1 kJ/mol (0.04%). That leaves out 1 whose repeat hadn't ended.", "products_less_reactants": {"enthalpy_at_298_K_kJ_per_mol": {"ωB97M-V": 199.6, "PBE0-D3(BJ)": 201.7, "r²SCAN-D4": 202.5, "ωB97M(2)": 202.8}, "agreement": "The 4 values agree on its sign. They span 3 kJ/mol, or 2% of ωB97M-V's.", "its_parts_kJ_per_mol": {"ωB97M-V electronic energy": 218.2, "spin–orbit shift": -0.2, "PBE0-D3(BJ) zero-point energy": -19.0, "heating to 298 K": 0.7}, "PBE0-D3(BJ)_entropy_at_298_K_J_per_mol_K": 182, "ωB97M-V_Gibbs_energy_at_1_bar_kJ_per_mol": {"298 K": 145, "500 K": 107, "700 K": 68}, "D3(BJ)_dispersion's_part_of_PBE0's_value_kJ_per_mol": 17.2}, "barrier": {"path": "One step, in the reactant's spin, in which a hydrogen moves from the ligand's β carbon to the centre, through a four-membered ring. No other mechanism was searched, and one may be faster.", "search": "It's the lowest found in 48 tries with the learned potential OrbMol-v2, refined in PBE0-D3(BJ). It was followed downhill to both sides in PBE0-D3(BJ) too.", "check_against_measurements": "This reaction counts as unchecked, as the check had too few cases like it. A check on 9 measured activation energies (of β-hydride elimination from alkyls of B, Al and Ga, and of the decay of SiH4, Si2H6 and GeH4) missed its marks, as only 5 gave a saddle in PBE0. With ωB97M-V added for such saddles, 9 of the same cases give one, and ωB97M-V is off by a mean of 10 kJ/mol (6.3%), and most on Si2H6, whose saddle lies under its products. Its changes between like molecules are 83% off, and too few are clear for a verdict.", "notes": ["In enthalpy the saddle lies below the separate products, so parting those takes more than this barrier."], "from_the_separate_reactants_to_the_saddle_without_tunnelling": {"enthalpy_at_298_K_kJ_per_mol": {"ωB97M-V": 187.0, "PBE0-D3(BJ)": 195.6, "r²SCAN-D4": 189.3, "ωB97M(2)": 191.1}, "agreement": "The 4 values agree on its sign. They span 9 kJ/mol, or 5% of ωB97M-V's.", "its_parts_kJ_per_mol": {"ωB97M-V electronic energy": 203.2, "spin–orbit shift": -0.1, "PBE0-D3(BJ) zero-point energy": -14.8, "heating to 298 K": -1.2}, "PBE0-D3(BJ)_entropy_at_298_K_J_per_mol_K": -19, "ωB97M-V_Gibbs_energy_at_1_bar_kJ_per_mol": {"298 K": 193, "500 K": 195, "700 K": 198}, "D3(BJ)_dispersion's_part_of_PBE0's_value_kJ_per_mol": -6.1}, "saddle_in_PBE0-D3(BJ)": {"imaginary_wavenumber_cm⁻¹": 90, "breaking": [{"bond": "C–H", "length_Å": 2.161, "order": 0.08}, {"bond": "Hf–O", "length_Å": 2.434, "order": 0.26}], "forming": [{"bond": "Hf–H", "length_Å": 1.885, "order": 0.68}], "moving_hydrogen's_intrinsic_charge_e": -0.33, "centre's_intrinsic_charge_e": 1.34, "atoms_Å": "Hf 0.000 0.000 0.000; C -0.416 -0.590 -2.392; C -0.647 0.800 -2.321; C 0.136 1.866 -3.005; C -1.768 0.991 -1.487; C -2.257 -0.277 -1.089; C -1.425 -1.255 -1.653; H 0.384 -1.063 -2.944; H 1.154 1.537 -3.217; H 0.194 2.763 -2.389; H -0.333 2.134 -3.956; H -2.180 1.948 -1.203; H -3.108 -0.455 -0.452; H -1.507 -2.322 -1.510; C 2.886 -2.559 -1.099; C 1.479 -2.801 -0.583; C 1.426 -3.969 0.385; O 1.005 -1.655 0.048; H 3.550 -2.312 -0.269; H 3.276 -3.442 -1.610; H 2.895 -1.723 -1.801; H 0.832 -3.038 -1.442; H 2.063 -3.766 1.250; H 1.770 -4.890 -0.091; H 0.405 -4.125 0.738; C 2.107 3.260 1.279; C 2.178 2.397 0.032; C 3.389 1.481 0.049; O 1.002 1.659 -0.102; H 2.055 2.625 2.165; H 2.987 3.903 1.358; H 1.218 3.893 1.251; H 2.262 3.063 -0.841; H 3.332 0.803 0.903; H 4.315 2.056 0.117; H 3.425 0.881 -0.863; C -0.582 1.039 3.695; C 0.066 -0.092 2.956; C -0.315 -1.484 3.360; O 1.021 0.111 2.207; H -0.380 1.983 3.193; H -0.147 1.072 4.700; H -1.654 0.883 3.800; H -1.345 -0.012 1.321; H -1.396 -1.591 3.441; H 0.093 -2.203 2.655; H 0.116 -1.669 4.350"}}, "rates": {"method": "Transition-state theory for this one path, with no tunnelling or recrossing. It's capped where the step or its reverse would outrun the collisions of hard spheres 5 Å across. It's the forward rate alone, in the high-pressure limit, so a small molecule at a reactor's pressure can be far slower, and a surface far faster. The rates aren't checked against measurements, and an error of 10 kJ/mol changes one 8-fold at 300 °C. The methods share their entropies, whose error can be tenfold too, and isn't in the spread.", "200 °C": {"log10_of_the_rate_per_s": {"ωB97M-V": -8.5, "PBE0-D3(BJ)": -9.5, "r²SCAN-D4": -8.8, "ωB97M(2)": -9.0}, "spread_across_methods_in_powers_of_ten": 1.0, "in_ωB97M-V": {"set_by": "the saddle", "ΔH_kJ_per_mol": 187, "log10_of_the_prefactor_of_exp(−ΔH/RT)_per_s": 12.1}}, "300 °C": {"log10_of_the_rate_per_s": {"ωB97M-V": -4.8, "PBE0-D3(BJ)": -5.6, "r²SCAN-D4": -5.0, "ωB97M(2)": -5.2}, "spread_across_methods_in_powers_of_ten": 0.8, "in_ωB97M-V": {"set_by": "the saddle", "ΔH_kJ_per_mol": 187, "log10_of_the_prefactor_of_exp(−ΔH/RT)_per_s": 12.2}}, "400 °C": {"log10_of_the_rate_per_s": {"ωB97M-V": -2.2, "PBE0-D3(BJ)": -2.9, "r²SCAN-D4": -2.4, "ωB97M(2)": -2.5}, "spread_across_methods_in_powers_of_ten": 0.7, "in_ωB97M-V": {"set_by": "the saddle", "ΔH_kJ_per_mol": 187, "log10_of_the_prefactor_of_exp(−ΔH/RT)_per_s": 12.3}}}, "species": [{"species": "Hf(MeCp)(OiPr)3", "name": "triisopropoxo(methylcyclopentadienyl)hafnium", "formula": "C15H28HfO3", "spin": "singlet", "starts_relaxed": {"by the learned potential": 48, "by DFT, until clearly higher": 2}, "in_PBE0-D3(BJ)": {"bonds_to_the_centre": [{"ligand": "MeCp", "count": 1, "binds": "by 5 of its 5 possible donor atoms", "distances_Å": {"Hf–C": [2.507, 2.521, 2.527, 2.531, 2.542]}, "sum_of_those_bonds'_orders": 1.02, "ligand's_intrinsic_charge_e": -0.38}, {"ligand": "OiPr", "count": 3, "distances_Å": {"Hf–O": 1.923}, "bond_order": 0.99, "relaxed_force_constant_N_per_m": 363, "ligand's_intrinsic_charge_e": -0.35}], "angles_degrees": {"MeCp–Hf–O": [112, 114, 116], "O–Hf–O": [105]}, "centre's_charge_e": {"intrinsic": 1.47, "Bader": 2.56}, "dipole_moment_D": 0.79, "highest_filled_level_eV": -6.57, "orbital_gap_eV": 6.34, "zero_point_energy_kJ_per_mol": 1063.8, "entropy_at_298_K_J_per_mol_K": 716, "strongest_harmonic_infrared_bands_[cm⁻¹,km/mol]": [[811, 125], [1049, 282], [1209, 1089], [1248, 152], [3127, 268]], "atoms_Å": "Hf 0.000 0.000 0.000; C -0.931 -0.284 -2.311; C -1.337 1.010 -1.911; C -0.925 2.299 -2.536; C -2.231 0.849 -0.830; C -2.403 -0.535 -0.588; C -1.602 -1.236 -1.504; H -0.233 -0.506 -3.105; H 0.103 2.254 -2.899; H -0.994 3.123 -1.827; H -1.570 2.536 -3.386; H -2.703 1.651 -0.282; H -3.017 -0.972 0.185; H -1.492 -2.307 -1.565; C 1.097 -3.749 0.478; C 1.835 -2.702 -0.337; C 1.876 -3.054 -1.813; O 1.251 -1.452 -0.153; H 0.068 -3.846 0.121; H 1.582 -4.724 0.398; H 1.068 -3.459 1.529; H 2.870 -2.644 0.031; H 0.862 -3.143 -2.211; H 2.391 -4.003 -1.975; H 2.398 -2.277 -2.375; C 0.719 3.629 1.075; C 1.574 2.878 0.070; C 3.027 2.813 0.502; O 1.082 1.588 -0.110; H 0.746 3.120 2.041; H 1.076 4.652 1.209; H -0.320 3.668 0.740; H 1.523 3.406 -0.894; H 3.108 2.307 1.467; H 3.453 3.815 0.597; H 3.615 2.254 -0.227; C -1.209 0.877 3.928; C -1.499 -0.186 2.884; C -1.418 -1.587 3.462; O -0.602 -0.060 1.827; H -1.271 1.872 3.484; H -0.201 0.742 4.327; H -1.921 0.819 4.754; H -2.519 -0.026 2.502; H -2.134 -1.719 4.275; H -1.629 -2.331 2.690; H -0.414 -1.774 3.848"}}, {"species": "Hf(MeCp)H(OiPr)2", "name": "hydridodiisopropoxo(methylcyclopentadienyl)hafnium", "formula": "C12H22HfO2", "spin": "singlet", "starts_relaxed": {"by the learned potential": 40, "by DFT, until clearly higher": 2}, "in_PBE0-D3(BJ)": {"bonds_to_the_centre": [{"ligand": "MeCp", "count": 1, "binds": "by 5 of its 5 possible donor atoms", "distances_Å": {"Hf–C": [2.471, 2.499, 2.509, 2.529, 2.543]}, "sum_of_those_bonds'_orders": 1.09, "ligand's_intrinsic_charge_e": -0.35}, {"ligand": "H", "count": 1, "distances_Å": {"Hf–H": 1.845}, "bond_order": 0.82, "relaxed_force_constant_N_per_m": 163, "ligand's_intrinsic_charge_e": -0.32}, {"ligand": "OiPr", "count": 2, "distances_Å": {"Hf–O": 1.907}, "bond_order": 1.07, "relaxed_force_constant_N_per_m": 398, "ligand's_intrinsic_charge_e": -0.32}], "angles_degrees": {"H–Hf–MeCp": [103], "H–Hf–O": [103], "MeCp–Hf–O": [119], "O–Hf–O": [107]}, "centre's_charge_e": {"intrinsic": 1.3, "Bader": 2.4}, "dipole_moment_D": 2.25, "highest_filled_level_eV": -6.76, "orbital_gap_eV": 6.49, "zero_point_energy_kJ_per_mol": 825.3, "entropy_at_298_K_J_per_mol_K": 602, "strongest_harmonic_infrared_bands_[cm⁻¹,km/mol]": [[1052, 190], [1208, 541], [1236, 299], [1683, 260], [3125, 151]], "atoms_Å": "Hf 0.000 0.000 0.000; C -0.049 -2.080 -1.437; C 1.059 -2.241 -0.568; C 1.210 -3.294 0.478; C 1.986 -1.229 -0.887; C 1.458 -0.447 -1.944; C 0.205 -0.992 -2.295; H -0.935 -2.695 -1.435; H 1.913 -2.986 1.252; H 1.585 -4.223 0.040; H 0.255 -3.515 0.956; H 2.934 -1.069 -0.394; H 1.938 0.402 -2.408; H -0.461 -0.610 -3.053; H -1.471 -0.935 0.606; C -0.028 3.861 -1.014; C -1.072 2.804 -1.323; C -1.193 2.540 -2.812; O -0.764 1.624 -0.645; H 0.950 3.540 -1.381; H -0.280 4.811 -1.490; H 0.045 4.020 0.063; H -2.044 3.153 -0.951; H -1.942 1.771 -3.004; H -0.236 2.200 -3.215; H -1.486 3.447 -3.346; C 2.785 1.798 2.163; C 1.833 0.715 2.633; C 2.566 -0.535 3.081; O 0.926 0.407 1.618; H 3.379 1.435 1.320; H 2.230 2.679 1.838; H 3.468 2.094 2.962; H 1.256 1.103 3.484; H 1.856 -1.303 3.389; H 3.228 -0.318 3.922; H 3.172 -0.932 2.263"}}, {"species": "Me2CO", "name": "acetone", "formula": "C3H6O", "smiles": "CC(C)=O", "spin": "singlet"}], "run_times": ["search over shapes, conformers and spins, with the learned potential OrbMol-v2, 3 runs (10 to 47 atoms): 17 to 660 s each on 4 vCPUs (AMD EPYC, Intel Xeon).", "PBE0-D3(BJ) relaxations and vibrations, in the DFT code (47 atoms): 990 s on 32 vCPUs (AMD EPYC).", "single points in four functionals, with PBE0's charges and bond orders, in the DFT code, 2 runs (47 atoms): 298 to 333 s each on 32 vCPUs (AMD EPYC).", "PBE0-D3(BJ) relaxations and vibrations, in the DFT code (37 atoms): 1,090 s on 16 vCPUs (AMD EPYC).", "single points in four functionals, with PBE0's charges and bond orders, in the DFT code (37 atoms): 508 s on 16 vCPUs (Intel Xeon).", "PBE0-D3(BJ) relaxations and vibrations, in the DFT code (10 atoms): 15 s on 4 vCPUs (AMD EPYC).", "single points in four functionals, with PBE0's charges and bond orders, in the DFT code (10 atoms): 29 s on 4 vCPUs (AMD EPYC).", "PBE0 single points without and with spin–orbit coupling, in the DFT code, 3 runs (37 to 47 atoms): 47 to 74 s each on 16 vCPUs (AMD EPYC).", "PBE0 single points without and with spin–orbit coupling, in the DFT code (10 atoms): 5 s on 4 vCPUs (AMD EPYC).", "search for the saddle point, with the learned potential OrbMol-v2 (47 atoms): 3,397 s on 4 vCPUs (AMD EPYC).", "PBE0-D3(BJ) saddle search and vibrations, in the DFT code (47 atoms): 2,279 s on 32 vCPUs (AMD EPYC)."]}